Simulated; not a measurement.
{"formula": "HgO2", "space_group": "C2/m", "property": "refractive index and optical absorption", "method": {"name": "r²SCAN+rVV10 by independent particles, moved to HSE06's gap, without excitons, local fields, phonons or spin–orbit coupling", "program": "dft", "known_error": "In our tests on 54 crystals with direct gaps over 1.2 eV, it missed the refractive index measured below the gap by 3% on average, while Abbe numbers were about a quarter too high, and absorption near the edge was often only half the measured."}, "notes": ["Local fields would lower the index and the absorption most for light polarised perpendicular to its chains. If p, d or f levels of Hg form a band edge, spin–orbit coupling mixes them, which can brighten a weak or forbidden transition, though not one that parity forbids, and can shrink the spread between polarisations.", "Local fields, which are strong in an O–O pair, would lower the index most along its bond, and can halve the birefringence.", "The onsets share the error of HSE06's gap. In our tests on 150 semiconductors to which it gave 1 to 4 eV, HSE06 missed the measured gap by 0.3 eV on average, and was up to about 1 eV too narrow in ionic ones.", "Coordinates of k are in the reciprocal axes of the conventional cell."], "caution": "Some of these results are doubtful; see the notes after them.", "values": {"refractive_index_at_long_wavelengths": 2.19, "electronic_permittivity": 4.79, "refractive_index_at_589_nm": 2.31, "refractive_index_at_589_nm_by_polarisation": {"at 29° from c": 2.08, "along b": 2.16, "at 54° from a": 2.66}, "birefringence_at_long_wavelengths": 0.462, "birefringence_at_589_nm": 0.576, "abbe_number": null, "onset_of_direct_absorption_at_1_per_μm_eV": 2.79, "onset_above_band_gap_eV": 0.92, "onset_of_direct_absorption_at_10_per_μm_eV": 3.2, "direct_absorption_at_589_nm_per_μm": 0, "efficiency_of_an_ideal_solar_cell_0.5_μm_thick_by_direct_absorption_percent": 4.4}, "structure": {"cell": {"a": 4.686, "b": 4.914, "c": 4.093, "beta": 115.04}, "sites": [["Hg", "2a", 0, 0, 0], ["O", "4i", 0.4796, 0, 0.313]], "relaxed_in": "r²SCAN+rVV10", "starting_structure": "a calculated one from the Materials Project"}, "ground_state": {"method": "r²SCAN+rVV10", "program": "dft", "energy_above_hull_meV_per_atom": 320, "magnetic_order": "none"}, "notes_on_the_results": {"notes": ["Every transition is moved up by 1.25 eV, which makes the least direct gap 2.79 eV, as in HSE06. The band gap in HSE06 is 1.87 eV, and without phonons nothing is absorbed between the two.", "The transition across r²SCAN+rVV10's least direct gap, at a point near k = (0.07, 0.16, −0.33), is weak: its Kane energy 2|p|²/m is 0.24 eV, as a mean over polarisations. No transition at that point up to 3.0 eV higher has a mean Kane energy of 1 eV.", "Some polarisation reaches 1 per μm at 2.79 eV, and at 3.34 eV all of them do, a spread of 0.56 eV. The first polarisation lies at 47° from c and the last at 21° from a, 89° apart.", "Up to 10 eV, the mean ε₂, smoothed by 0.1 eV, has peaks of 3.5 at 4.2 eV, 3.9 at 5.9 eV and 5.5 at 8.3 eV.", "The mean index rises by 0.1415 from 656 to 486 nm, for an Abbe number of 9.3, which doesn't count, since with phonons the crystal would absorb some of that light across its indirect gap.", "Sunlight (AM1.5G) offers 17.8 mA/cm² above the band gap of 1.87 eV, of which a film 500 nm thick on a mirror, with no reflection at its front, absorbs 3.2 by direct transitions. With only the radiative loss of a perfect absorber with that gap, a film's efficiency would be 4.4%. With so indirect a gap a real film also absorbs with a phonon's help, as silicon does, and could be far more efficient.", "The remaining notes are on the crystal's structure and ground state.", "Another structure of this formula, a measured one (COD 1539442) in space group Pbca, lies 18 meV per atom below the crystal.", "At its size, the gap in r²SCAN+rVV10 is typically 20 to 40% too narrow, by our tests, and can be under half the real one."]}, "run_times": {"this_property": ["HSE06 single point with band energies (3 atoms, 384 k-points, bands at 3 k-points): 10 s on 16 vCPUs (AMD EPYC).", "r²SCAN+rVV10 single point with independent-particle optics (3 atoms, 768 k-points, 26 bands, k·p interpolation between the k-points): 28 s on 4 vCPUs (Intel Xeon).", "r²SCAN+rVV10 single point with independent-particle optics (3 atoms, 768 k-points, 1 k-point for the optics, 6 empty bands): 11 s on 4 vCPUs (Intel Xeon).", "Together these used 5.3 vCPU-minutes."]}}